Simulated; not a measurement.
{"material": "amorphous SiO₂/largely crystalline HfO₂ with an oxide layer of 50% Ac and 50% Ce, at 3.6×10¹⁴ cations/cm²", "family": "thinner and thicker dipole layers between amorphous silica and largely crystalline hafnia", "design": {"dopant": "Ce", "codopant": "Ac", "share": 50, "cations": 4}, "added_cations_1e14_per_cm2": {"Ac": 1.81, "Ce": 1.81}, "method": "Learned potentials made this structure. NEP89 quenched the two films, and PET-MAD relaxed them, and then, with every mass set to 25 u, melted the middle of the stack at 5000 K, held it at 3200 K for 4.5 ps, cooled it to 1400 K in 9 ps and then to 100 K, and relaxed it. r²SCAN at 500 eV (PAW, Γ point, dipole correction) then relaxed it for up to 12 steps, towards 0.12 eV/Å. Atoms tagged 0 stayed where the potentials put them, and those tagged 2 moved as one body. The undoped stacks' and crystalline oxides' values were calculated beforehand in the DFT code, with the same PAW files. A threshold shift is the vacuum step of a blank, which is the same stack with a layer of HfO₂, less this stack's. The blank's layer has as many cations as this one. What HSE06 adds to the blank is taken from a blank with eight. No cell was tested for whether bonds still join the silica to the hafnia.", "check_against_measurements": "At this dose the method failed its check. With La, Al and Y, mean shifts from the blank were 0.165 V off, where predicting no shift gives 0.166, though the three came out in the measured order. From the stack with no layer, which wasn't the check's zero, they were 0.05 V off. The measured values were interpolated or scaled from other doses, and the other elements and quantities are unchecked at this one. No measured shift was compared for Ac. No measured shift was compared for Ce.", "limits": "There is no silicon channel, gate metal or fixed charge, and the layer was put at the interface by hand. The potentials have no explicit long-range electrostatics. PET-MAD's energies favour large dipoles more than r²SCAN's do, so it probably exaggerates differences between layers. The slab's free faces can set its gap. The melt's height is fixed by an assumed volume for each oxide, which the added thickness mostly repeats.", "note": "This is one small glass. Its step scatters from glass to glass by 0.6 to 1.2 V, depending on the layer, so only the mean of many is a prediction. A state's shares are as the DFT code divides it among the atoms, and another division would give other shares.", "zero_of_the_shifts": "The blank only adds HfO₂ to HfO₂, which should shift nothing, yet its vacuum step lies 0.21 ± 0.05 V from that of the stack with no layer, for an unknown cause. So the zero of these shifts is unsure by about that much, and those from the blank were mostly more negative than the measured ones.", "threshold_shift_of_all_cells_V": {"mean": -0.385, "standard_error": 0.079, "cells": 124, "mean_from_the_stack_with_no_layer": -0.179}, "r2SCAN": {"vacuum_step_hafnia_less_silica_eV": -0.41, "slab_gap_eV": 1.084, "highest_filled_state_shares": {"O": 0.93, "Si": 0.0, "Hf": 0.06, "Ac": 0.01, "Ce": 0.0}, "lowest_empty_state_shares": {"O": 0.04, "Si": 0.0, "Hf": 0.0, "Ac": 0.0, "Ce": 0.96}, "threshold_shift_V": -0.104, "largest_force_left_eV_per_angstrom": 0.06, "dopants": {"Ac": {"effective_coordination_number": 6.07, "oxygen_bond_angstrom": 2.505, "share_of_its_oxygens_on_Si": 0.5, "share_of_its_oxygens_on_Hf": 0.57}, "Ce": {"effective_coordination_number": 4.71, "oxygen_bond_angstrom": 2.224, "share_of_its_oxygens_on_Si": 0.55, "share_of_its_oxygens_on_Hf": 0.45}}, "Si_O_Si_bridges": 42, "oxygens_on_one_Si": 11, "O_O_bonds": 0}, "structure_from_the_learned_potentials": {"cell_angstrom": [10.5, 10.5, 28.0], "elements": "O O O Si O O Si O O Si Si Si O O Si Si O Si O Si O Si Si Si O O Si O Si O O O Si Si O O Si O O Si O O Si O O O O O O O O O O Si O Si Si O O Si O O O O O O O O Si O O O O Hf Hf O O O O O O O O Hf Hf O O Hf O O O Hf O O O O Hf Hf O O O O Hf O Hf O O O Hf O Hf Hf O O O O O Hf Hf Hf O O O Hf Hf O O Hf O Hf O O O Hf O Hf O O O O Hf O Hf O Ac O Ac O O O Ce O O O Ce", "tags": "01101111001111000100001000001101110101111011110100001100111001111000101021211221222121121211111111222211122221221211122112212211122222112112221111111111111", "positions_angstrom": [[9.99, 1.163, 5.252], [7.094, 1.084, 11.032], [1.816, 0.996, 12.398], [6.334, 0.602, 7.042], [10.222, 8.19, 9.215], [6.548, 5.325, 12.568], [7.734, 4.469, 11.914], [0.386, 9.678, 11.211], [8.33, 4.993, 7.744], [7.31, 4.896, 9.008], [10.27, 2.134, 9.186], [5.854, 7.704, 9.551], [8.284, 9.421, 10.355], [9.933, 3.486, 9.963], [10.016, 8.405, 7.632], [2.273, 7.023, 6.862], [2.165, 5.665, 5.964], [8.84, 7.788, 13.366], [5.89, 4.426, 8.328], [10.462, 2.546, 6.041], [2.137, 4.033, 8.033], [7.879, 7.685, 5.818], [2.571, 4.936, 12.198], [8.198, 4.75, 6.127], [9.816, 9.944, 7.131], [5.176, 10.099, 6.49], [4.969, 8.501, 6.712], [7.59, 0.715, 6.023], [8.06, 1.545, 12.313], [6.883, 6.505, 9.394], [8.616, 7.689, 7.256], [2.243, 6.444, 12.711], [0.002, 4.612, 10.978], [9.732, 8.722, 10.654], [2.608, 6.528, 8.387], [7.396, 4.096, 10.359], [9.007, 10.452, 5.806], [1.127, 4.128, 12.025], [3.107, 4.945, 10.57], [7.78, 0.334, 9.768], [3.176, 9.577, 13.67], [3.49, 7.952, 6.267], [6.192, 6.393, 13.764], [9.419, 7.713, 11.851], [8.949, 1.252, 9.263], [7.467, 0.658, 13.495], [8.546, 9.016, 5.055], [9.2, 5.15, 11.784], [6.987, 0.029, 8.406], [0.841, 7.789, 6.911], [8.214, 6.169, 5.284], [1.482, 3.083, 5.68], [5.566, 8.43, 10.866], [2.866, 0.67, 13.568], [6.249, 7.796, 5.974], [5.566, 3.624, 6.929], [2.183, 5.217, 9.241], [9.414, 6.703, 14.367], [0.943, 1.414, 10.016], [2.477, 4.132, 6.448], [10.492, 2.224, 7.624], [7.818, 3.078, 12.693], [1.196, 8.953, 15.405], [6.43, 9.352, 15.47], [6.408, 5.698, 15.202], [5.664, 2.043, 7.242], [4.088, 3.887, 6.301], [4.992, 8.235, 8.3], [0.574, 0.752, 11.46], [6.736, 4.058, 5.88], [0.719, 5.586, 9.881], [9.41, 3.754, 5.697], [3.702, 0.364, 20.932], [3.938, 0.509, 18.892], [2.289, 5.621, 21.416], [2.367, 3.954, 17.135], [2.752, 9.224, 19.269], [8.91, 2.122, 22.896], [8.912, 9.118, 22.897], [8.171, 7.058, 17.088], [1.174, 0.371, 21.131], [6.425, 3.872, 21.132], [0.852, 9.122, 22.943], [6.732, 5.531, 17.145], [10.206, 0.37, 22.523], [0.287, 7.519, 17.771], [3.516, 4.203, 13.292], [2.29, 9.121, 21.417], [10.37, 5.274, 18.672], [8.911, 5.622, 22.898], [0.18, 10.146, 18.589], [9.066, 3.726, 18.846], [7.715, 2.153, 19.344], [9.735, 1.344, 15.59], [7.789, 5.6, 19.257], [1.08, 6.259, 15.586], [3.916, 7.658, 18.74], [8.966, 0.347, 18.775], [8.953, 7.365, 20.939], [3.66, 9.118, 22.89], [8.954, 0.366, 20.94], [0.852, 2.122, 22.944], [10.094, 7.909, 15.86], [7.944, 8.968, 19.226], [8.243, 0.209, 15.345], [6.426, 0.373, 21.131], [3.7, 3.868, 20.933], [1.172, 3.871, 21.128], [4.953, 7.371, 22.518], [10.061, 2.159, 18.311], [7.542, 9.122, 21.424], [2.288, 2.122, 21.416], [5.103, 2.133, 19.311], [6.1, 2.121, 22.945], [7.284, 0.579, 17.318], [7.784, 3.782, 17.281], [2.435, 2.002, 19.28], [4.953, 0.37, 22.517], [10.206, 3.87, 22.522], [3.575, 3.635, 18.741], [2.84, 5.646, 19.213], [1.175, 7.37, 21.13], [6.427, 7.372, 21.133], [6.813, 8.849, 17.33], [4.953, 3.87, 22.517], [6.1, 5.62, 22.945], [5.196, 4.242, 17.654], [9.194, 7.113, 18.869], [7.218, 7.618, 13.293], [7.54, 2.122, 21.423], [3.658, 2.119, 22.887], [3.66, 5.622, 22.888], [0.853, 5.62, 22.943], [10.206, 7.37, 22.522], [4.065, 1.6, 17.149], [1.545, 5.806, 17.46], [3.702, 7.366, 20.932], [5.715, 7.111, 17.907], [2.378, 1.512, 14.859], [8.951, 3.869, 20.94], [7.541, 5.622, 21.425], [6.1, 9.123, 22.944], [6.278, 2.33, 17.632], [5.135, 9.463, 18.372], [5.571, 9.577, 13.089], [6.011, 2.479, 15.571], [1.139, 0.973, 16.874], [9.151, 9.173, 14.184], [9.641, 1.31, 12.016], [3.057, 7.169, 17.047], [2.598, 7.503, 14.546], [8.907, 9.393, 16.794], [4.802, 7.199, 13.77], [4.359, 1.304, 13.355], [4.142, 2.942, 15.024]]}, "structure_after_r2SCAN": {"cell_angstrom": [10.5, 10.5, 28.0], "elements": "O O O Si O O Si O O Si Si Si O O Si Si O Si O Si O Si Si Si O O Si O Si O O O Si Si O O Si O O Si O O Si O O O O O O O O O O Si O Si Si O O Si O O O O O O O O Si O O O O Hf Hf O O O O O O O O Hf Hf O O Hf O O O Hf O O O O Hf Hf O O O O Hf O Hf O O O Hf O Hf Hf O O O O O Hf Hf Hf O O O Hf Hf O O Hf O Hf O O O Hf O Hf O O O O Hf O Hf O Ac O Ac O O O Ce O O O Ce", "tags": "01101111001111000100001000001101110101111011110100001100111001111000101021211221222121121211111111222211122221221211122112212211122222112112221111111111111", "positions_angstrom": [[9.99, 1.163, 5.252], [7.248, 0.971, 11.05], [2.055, 0.84, 12.272], [6.334, 0.602, 7.042], [10.301, 8.134, 9.181], [6.663, 5.143, 12.51], [7.87, 4.306, 11.875], [0.473, 9.559, 11.21], [8.33, 4.993, 7.744], [7.31, 4.896, 9.008], [10.37, 2.024, 9.186], [5.835, 7.662, 9.544], [8.362, 9.311, 10.305], [10.102, 3.351, 10.017], [10.016, 8.405, 7.632], [2.273, 7.023, 6.862], [2.165, 5.665, 5.964], [9.115, 7.534, 13.329], [5.89, 4.426, 8.328], [10.462, 2.546, 6.041], [2.137, 4.033, 8.033], [7.879, 7.685, 5.818], [2.789, 4.798, 12.149], [8.198, 4.75, 6.127], [9.816, 9.944, 7.131], [5.176, 10.099, 6.49], [4.969, 8.501, 6.712], [7.59, 0.715, 6.023], [8.273, 1.4, 12.296], [6.885, 6.481, 9.395], [8.616, 7.689, 7.256], [2.506, 6.31, 12.659], [0.156, 4.488, 11.025], [9.816, 8.622, 10.631], [2.608, 6.528, 8.387], [7.533, 4.033, 10.299], [9.007, 10.452, 5.806], [1.327, 4.01, 12.018], [3.234, 4.867, 10.493], [7.86, 0.244, 9.744], [3.424, 9.439, 13.59], [3.49, 7.952, 6.267], [6.439, 6.172, 13.761], [9.552, 7.535, 11.761], [9.051, 1.137, 9.248], [7.808, 0.44, 13.468], [8.546, 9.016, 5.055], [9.339, 4.978, 11.83], [6.987, 0.029, 8.406], [0.841, 7.789, 6.911], [8.214, 6.169, 5.284], [1.482, 3.083, 5.68], [5.577, 8.363, 10.874], [3.152, 0.531, 13.412], [6.249, 7.796, 5.974], [5.566, 3.624, 6.929], [2.237, 5.196, 9.242], [9.759, 6.437, 14.271], [1.073, 1.239, 9.913], [2.477, 4.132, 6.448], [10.492, 2.224, 7.624], [7.943, 2.918, 12.658], [1.507, 8.724, 15.379], [6.791, 9.056, 15.438], [6.689, 5.385, 15.144], [5.664, 2.043, 7.242], [4.088, 3.887, 6.301], [4.992, 8.235, 8.3], [0.758, 0.626, 11.397], [6.736, 4.058, 5.88], [0.795, 5.524, 9.939], [9.41, 3.754, 5.697], [4.155, 0.024, 20.844], [4.333, 0.18, 18.794], [2.742, 5.281, 21.329], [2.776, 3.669, 17.035], [3.164, 8.898, 19.188], [9.363, 1.782, 22.809], [9.365, 8.778, 22.81], [8.569, 6.743, 16.989], [1.627, 0.032, 21.044], [6.878, 3.533, 21.044], [1.306, 8.782, 22.856], [7.126, 5.213, 17.079], [10.659, 0.031, 22.436], [0.665, 7.206, 17.7], [3.774, 4.044, 13.185], [2.744, 8.781, 21.33], [10.771, 4.94, 18.554], [9.364, 5.283, 22.811], [0.616, 9.84, 18.486], [9.468, 3.396, 18.752], [8.124, 1.841, 19.257], [10.086, 1.073, 15.502], [8.195, 5.262, 19.163], [1.438, 6.005, 15.512], [4.319, 7.336, 18.661], [9.407, 0.011, 18.685], [9.407, 7.026, 20.852], [4.113, 8.779, 22.802], [9.407, 0.027, 20.853], [1.305, 1.782, 22.857], [10.43, 7.62, 15.808], [8.366, 8.627, 19.15], [8.601, -0.048, 15.3], [6.879, 0.034, 21.044], [4.154, 3.528, 20.846], [1.626, 3.531, 21.041], [5.407, 7.031, 22.431], [10.462, 1.84, 18.22], [7.995, 8.782, 21.337], [2.742, 1.782, 21.329], [5.513, 1.796, 19.212], [6.553, 1.782, 22.857], [7.665, 0.266, 17.26], [8.184, 3.469, 17.182], [2.853, 1.687, 19.196], [5.406, 0.03, 22.43], [10.659, 3.531, 22.435], [3.975, 3.313, 18.644], [3.245, 5.329, 19.118], [1.628, 7.03, 21.043], [6.88, 7.033, 21.046], [7.205, 8.537, 17.27], [5.407, 3.531, 22.43], [6.554, 5.281, 22.858], [5.597, 3.911, 17.554], [9.588, 6.781, 18.789], [7.493, 7.358, 13.311], [7.994, 1.782, 21.336], [4.112, 1.779, 22.8], [4.114, 5.282, 22.801], [1.307, 5.28, 22.856], [10.659, 7.03, 22.435], [4.436, 1.278, 17.052], [1.934, 5.508, 17.37], [4.156, 7.027, 20.844], [6.117, 6.777, 17.855], [2.732, 1.391, 14.715], [9.404, 3.53, 20.853], [7.994, 5.282, 21.338], [6.553, 8.784, 22.857], [6.691, 2.018, 17.556], [5.524, 9.13, 18.291], [5.865, 9.397, 13.104], [6.389, 2.119, 15.479], [1.557, 0.74, 16.762], [9.468, 8.905, 14.13], [9.858, 1.256, 11.963], [3.441, 6.884, 16.96], [2.913, 7.329, 14.513], [9.282, 9.113, 16.739], [5.067, 6.995, 13.819], [4.648, 1.146, 13.172], [4.545, 2.714, 14.897]]}, "run_times": ["melt and quench of 2 cells with the learned potential PET-MAD, 64 runs (155 atoms): 1,849 to 4,348 s each on 4 vCPUs (AMD EPYC, Intel Xeon).", "r²SCAN relaxation, 128 runs (155 atoms): 403 to 8,822 s each on 16 vCPUs (AMD EPYC, Intel Xeon).", "HSE06 single point, 4 runs (155 atoms): 722 to 1,228 s each on 16 vCPUs (AMD EPYC, Intel Xeon)."]}